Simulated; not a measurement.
{"formula": "Tl3Bi2MnTe6", "space_group": "C2/m", "property": "band gap", "method": {"name": "HSE06, without phonons or spin–orbit coupling", "program": "dft", "known_error": "In our tests HSE06 left no gap in two magnets that are measured to have one of about 1 eV or more."}, "notes": ["The calculation keeps the crystal's symmetry, so it could miss a gap that needs orbitals or charges to order, or atoms to pair.", "The remaining notes are on the crystal's structure and ground state.", "r²SCAN+rVV10 can give a metal moments that are too large, or that the real one lacks, and can choose the wrong order."], "structure": {"cell": {"a": 7.641, "b": 13.243, "c": 8.09, "beta": 108.42}, "sites": [["Tl", "2a", 0, 0, 0], ["Tl", "4g", 0, 0.3204, 0], ["Bi", "4h", 0, 0.1637, 0.5], ["Mn", "2d", 0, 0.5, 0.5], ["Te", "4i", 0.2641, 0, 0.725], ["Te", "8j", 0.2258, 0.3451, 0.7162]], "relaxed_in": "r²SCAN+rVV10", "starting_structure": "a calculated one from the Alexandria database"}, "values": {"band_gap_eV": 0.0}, "ground_state": {"method": "r²SCAN+rVV10", "program": "dft", "energy_above_hull_meV_per_atom": 21, "band_gap_eV": 0.0, "band_gap_with_spin_orbit_eV": 0.0, "magnetic_order": "ferromagnetic"}, "notes_on_the_results": {"notes": ["Neither spin has a gap at the Fermi level in HSE06.", "The remaining notes are on the crystal's structure and ground state.", "The ground state's Fermi level lies about 0.6 eV below a gap of about 0.5 eV, with 1 hole between them for every 12 atoms."]}, "run_times": {"this_property": ["HSE06 single point with band energies (12 atoms, 36 k-points, bands at 12 k-points, spin-polarised): 77 s on 16 vCPUs (AMD EPYC).", "HSE06 single point with band energies (12 atoms, 36 k-points, bands at 12 k-points, spin-polarised): 96 s on 32 vCPUs (Intel Xeon).", "PBEsol+U single point, 2 runs (12 atoms, 8 k-points, spin-polarised): 10 to 17 s each on 4 vCPUs (Intel Xeon).", "PBEsol+U search for the lowest filling of the orbitals (12 atoms, 8 k-points, spin-polarised, light settings): 18 s on 4 vCPUs (Intel Xeon).", "Together these used 75 vCPU-minutes."]}}